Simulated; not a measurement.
{"formula": "Ca3Al2(SO4)(OH)2F8·2H2O", "space_group": "C2/c", "property": "band gap", "method": {"name": "HSE06, without phonons or spin–orbit coupling, but for the values that name the coupling", "program": "dft"}, "notes": ["Coordinates of k are in the reciprocal axes of the conventional cell."], "values": {"band_gap_eV": 7.81, "gap_type": "indirect, but nearly direct", "valence_top_at": "zone-boundary point k = (0.5, 0.5, 0)", "conduction_bottom_at": "Γ", "least_direct_gap_eV": 7.82, "least_direct_gap_at": "Γ", "band_gap_with_spin_orbit_eV": 7.81}, "structure": {"cell": {"a": 13.948, "b": 8.591, "c": 9.937, "beta": 93.98}, "sites": [["Ca", "4e", 0, 0.0288, 0.25], ["Ca", "8f", 0.2468, 0.218, 0.1928], ["Al", "8f", 0.2016, 0.1007, 0.5128], ["H", "8f", 0.0525, 0.3658, 0.1271], ["H", "8f", 0.0631, 0.2374, 0.0195], ["H", "8f", 0.13, 0.362, 0.5713], ["S", "4e", 0, 0.6574, 0.25], ["O", "8f", 0.0345, 0.4402, 0.6418], ["O", "8f", 0.0725, 0.2572, 0.1157], ["O", "8f", 0.0782, 0.2389, 0.8089], ["O", "8f", 0.1918, 0.3107, 0.5637], ["F", "8f", 0.0905, 0.0466, 0.576], ["F", "8f", 0.1402, 0.1198, 0.3468], ["F", "8f", 0.2343, 0.0989, 0.9758], ["F", "8f", 0.2359, 0.4413, 0.3206]], "relaxed_in": "r²SCAN", "starting_structure": "a measured one from the Crystallography Open Database"}, "ground_state": {"method": "r²SCAN", "program": "dft", "energy_above_hull_meV_per_atom": 0, "band_gap_eV": 6.61, "magnetic_order": "none"}, "notes_on_the_results": {"notes": ["Spin–orbit coupling doesn't change the gap in r²SCAN on this structure, and so is taken not to change HSE06's."], "on_the_method": {"known_error": "In our tests on 19 crystals other than halides to which it gave over 6 eV, HSE06 missed the measured gap, mostly an edge of absorption, by 0.65 eV on average, and was usually too narrow."}}, "run_times": {"this_property": ["HSE06 single point with band energies (56 atoms, 16 k-points, bands at 3 k-points): 49 s on 16 vCPUs (AMD EPYC).", "r²SCAN+SOC single point with band energies (56 atoms, 18 k-points, with a search for the band edges over many further k-points): 37 s on 16 vCPUs (AMD EPYC).", "Together these used 23 vCPU-minutes.", "Of these, the runs added for a study of the band edges with spin–orbit coupling (methods run: r²SCAN+SOC) used 9.9 vCPU-minutes.", "A calculation may also rest on runs that weren't added for it."]}}